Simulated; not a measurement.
{"formula": "MgAu2ZnAl", "space_group": "P3m1", "property": "relaxed structure and formation energy", "method": {"name": "r²SCAN", "program": "our DFT code", "known_error": "On alloys and other crystals with few anions or none in our tests, it missed measured formation enthalpies by 0.05 eV per atom and volumes by 1.5% on average. Its competing phases and elements may have used any of our builds. Put on one zero, their energies agreed within 0.13 meV per atom in nine of ten, but about one magnetic run in fifty ended in another state."}, "notes": ["A learned potential took the relaxation's first steps, and DFT finished it. No distortion of lower symmetry was looked for, except any that an order of spins or orbitals brings, so the crystal may be unstable against one.", "The values with spin–orbit coupling rest on a further run, with no atom moved. All the others leave it out. In our tests on six compounds, our DFT code and VASP differed by 0.01 eV per atom on average in the coupling's effect on the formation energy.", "The hull is built from a list of measured and predicted phases of these elements, in the same method. Most of those were relaxed by a learned potential and then loosely by DFT, which in a few left the potential's cell as it was.", "In our tests the cohesive energies of 22 transition metals missed by 0.4 eV per atom on average, and a compound carries its elements' errors in proportion.", "The states at the Fermi level are averaged over about 0.1 eV.", "A label such as Au1 counts that element's sites, in the structure's order.", "The formation energy is relative to hcp Mg, fcc Au, hcp Zn and fcc Al.", "Our list of phases has no other structure of this formula, so none was compared."], "structure": {"cell": {"a": 4.461, "c": 5.22}, "sites": [["Mg", "1a", 0, 0, 0], ["Au", "1b", "1/3", "2/3", 0.182], ["Au", "1c", "2/3", "1/3", 0.8416], ["Zn", "1b", "1/3", "2/3", 0.6662], ["Al", "1c", "2/3", "1/3", 0.36]], "relaxed_in": "r²SCAN", "before_relaxation": {"source": "a calculated one from the Alexandria database", "space_group": "P3m1", "cell": {"a": 4.527, "c": 5.258}, "sites": [["Mg", "1a", 0, 0, 0], ["Au", "1b", "1/3", "2/3", 0.1826], ["Au", "1c", "2/3", "1/3", 0.8387], ["Zn", "1b", "1/3", "2/3", 0.6667], ["Al", "1c", "2/3", "1/3", 0.3557]]}}, "values": {"formation_energy_eV_per_atom": -0.435, "energy_above_hull_meV_per_atom": 16, "cohesive_energy_eV_per_atom": 3.16, "band_gap_eV": 0.0, "states_at_fermi_level_per_eV_per_atom": 0.22, "unenhanced_sommerfeld_coefficient_mJ_per_K2_per_mol_of_atoms": 0.53, "density_g_per_cm3": 9.43, "volume_Å3_per_atom": 17.99, "magnetic_order": "none", "formation_energy_with_spin_orbit_eV_per_atom": -0.458, "band_gap_with_spin_orbit_eV": 0.0, "states_at_fermi_level_with_spin_orbit_per_eV_per_atom": 0.23, "dimensions_of_bonding": 3, "is_polar": true, "nearest_neighbours_Å": {"Au–Al": 2.51, "Au–Zn": 2.53, "Mg–Au": 2.7}, "neighbours": {"Mg": "6 Au (3 at 2.70 and 3 at 2.74 Å), 3 Zn at 3.11 Å and 3 Al at 3.19 Å", "Au1": "2 Zn at 2.53 and 2.69 Å, 3 Al at 2.74 Å and 3 Mg at 2.74 Å", "Au2": "2 Al at 2.51 and 2.71 Å, 3 Mg at 2.70 Å and 3 Zn at 2.73 Å", "Zn": "5 Au (1 at 2.53, 1 at 2.69 and 3 at 2.73 Å), 3 Al at 3.03 Å and 3 Mg at 3.11 Å", "Al": "5 Au (1 at 2.51, 1 at 2.71 and 3 at 2.74 Å), 3 Zn at 3.03 Å and 3 Mg at 3.19 Å"}, "shortest_distances_of_other_pairs_Å": {"Au–Au": 3.13}, "lowest_mixture_of_other_formulas": [{"formula": "MgAu", "space_group": "Pm-3m", "share_of_atoms": 0.4, "formation_energy_eV_per_atom": -0.61, "structure_is_from": "the Materials Project"}, {"formula": "AuAl2", "space_group": "Fm-3m", "share_of_atoms": 0.24, "formation_energy_eV_per_atom": -0.483, "structure_is_from": "the Materials Project"}, {"formula": "Au2Zn2Al", "space_group": "P2_1/m", "share_of_atoms": 0.2, "formation_energy_eV_per_atom": -0.313, "structure_is_from": "our own calculations"}, {"formula": "AuZn3", "space_group": "Pm-3n", "share_of_atoms": 0.16, "formation_energy_eV_per_atom": -0.18, "structure_is_from": "the Materials Project"}], "energy_above_that_mixture_meV_per_atom": 16}, "notes_on_the_results": {"notes": ["No lower state came from starting with parallel spins."]}, "run_times": {"relaxation_and_ground_state": ["The learned potential PET-MAD, first guess at the structure, which DFT may not use (5 atoms): 17 s on 4 vCPUs (AMD EPYC).", "Our DFT code, r²SCAN single point, 5 runs (5 atoms): from 10 s (5×5×5 k-mesh, spin-polarised) to 17 s (1,152 k-points) on 4 vCPUs (AMD EPYC), summing to 65 s.", "Our DFT code, r²SCAN relaxation (5 atoms, 525 k-points, 5 steps): 18 s on 4 vCPUs (AMD EPYC).", "Our DFT code, r²SCAN single point with band energies (5 atoms, 486 k-points, bands at 250 k-points): 17 s on 4 vCPUs (AMD EPYC).", "Our DFT code, r²SCAN single point with density of states (5 atoms, 288 k-points, 2,304-point k-mesh for the density of states): 12 s on 4 vCPUs (AMD EPYC).", "Our DFT code, r²SCAN+SOC single point with density of states (5 atoms, 288 k-points, 2,304-point k-mesh for the density of states): 15 s on 16 vCPUs (AMD EPYC).", "Together these used 13 vCPU-minutes."]}}